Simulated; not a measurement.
{"formula": "Ba3BiIr2O9", "space_group": "C2/c", "property": "band gap", "method": {"name": "HSE06, without phonons or spin–orbit coupling", "program": "dft", "known_error": "We have no test on such magnets, and in our tests on 44 magnetic insulators of 3d metals HSE06 missed the measured gap by 0.7 eV on average."}, "notes": ["In our tests on eight semiconductors of Ru or Ir, HSE06's gaps were 0.3 eV wider than measured on average, and r²SCAN's were the nearer in six.", "Spin–orbit coupling, which is left out, may narrow or close this gap.", "In our tests on 266 insulators with bismuth, it took 0.45 eV off the gap in the median, and up to 1.7.", "HSE06's band edges were sought on its k-mesh, at points where the ground state's bands lie at or near their edges, and where its own levels pointed to a narrower gap. So a place that symmetry doesn't fix is usually taken from those bands, and is only rough.", "HSE06 with spin–orbit coupling isn't set up here for magnets.", "An atomic sphere holds only a third to three quarters of a 4d or 5d ion's spin.", "Coordinates of k are in the reciprocal axes of the conventional cell.", "The remaining notes are on the crystal's structure and ground state.", "r²SCAN can choose the wrong magnetic order, or give one to a crystal that really has none."], "caution": "Some of these results are doubtful; see the notes after them.", "values": {"band_gap_eV": 0.65, "gap_type": "indirect", "valence_top_at": "zone-boundary point k = (0, 1, 0)", "conduction_bottom_at": "near k = (0.38, 0, 0.4)", "least_direct_gap_eV": 0.9, "least_direct_gap_at": "near k = (0.42, 0, 0.01)", "band_gap_with_spin_orbit_eV": null, "sizes_of_the_largest_moments_within_atomic_spheres_μB": {"Ir": 0.21, "O": 0.15}}, "structure": {"cell": {"a": 5.988, "b": 10.214, "c": 14.777, "beta": 92.25}, "sites": [["Ba", "4e", 0, 0.0056, 0.25], ["Ba", "8f", 0.0077, 0.3338, 0.5931], ["Bi", "4a", 0, 0, 0], ["Ir", "8f", 0.0158, 0.3354, 0.1665], ["O", "4e", 0, 0.4931, 0.25], ["O", "8f", 0.0384, 0.1735, 0.0955], ["O", "8f", 0.1948, 0.4039, 0.4277], ["O", "8f", 0.232, 0.0928, 0.9], ["O", "8f", 0.2422, 0.2676, 0.2619]], "relaxed_in": "r²SCAN", "starting_structure": "a measured one from the Crystallography Open Database"}, "ground_state": {"method": "r²SCAN", "program": "dft", "energy_above_hull_meV_per_atom": 7, "band_gap_eV": 0.09, "band_gap_with_spin_orbit_eV": 0.0, "magnetic_order": "antiferromagnetic"}, "notes_on_the_results": {"notes": ["HSE06 can hold up moments and open a false gap in a compound of a 4d or 5d metal that is really a metal, as many ruthenates and molybdates are."]}, "run_times": {"this_property": ["HSE06 single point with band energies, 2 runs (30 atoms, 24 k-points, spin-polarised): 3.6 min (bands at 6 k-points) and 5.4 min (bands at 10 k-points) on 16 vCPUs (AMD EPYC).", "PBEsol+U single point (30 atoms, 9 k-points, spin-polarised): 22 s on 4 vCPUs (AMD EPYC).", "HSE06 single point (30 atoms, 24 k-points, spin-polarised): 9.6 min on 16 vCPUs (AMD EPYC).", "Together these used 5.0 vCPU-hours."]}}